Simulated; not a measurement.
{"material": "amorphous Sn₁₃Se₈₇", "family": "infrared chalcogenide glasses", "design": {"base": "Se", "second": "Sn", "second_percent": 13, "third": null, "third_percent": 0, "fourth": null, "fourth_percent": 0}, "nominal_atomic_percent": {"Se": 87.0, "Sn": 13.0}, "method": "A learned potential (a NEP) cooled 6 melts of about 100 atoms (starting temperature 1200 K) at 0.7 K/ps, under 0.3 GPa, and another, PET-MAD, annealed them. r²SCAN+rVV10 then relaxed each glass's atoms and volume at 0 K. The melts were cooled under a load, which was chosen to bring six trial glasses near their measured densities. So fast a quench leaves more disorder than a real glass has, and the composition may really crystallise or unmix. VASP then calculated the cells in r²SCAN+rVV10 at one k-point, without spin. A learned potential proposes how the ions follow a strain or a field, and directions in which it slides are pinned. That can leave one cell's modulus a fifth too high. The moduli are Voigt's averages, an upper bound. Neighbours are counted within 0.4 Å of the sum of their covalent radii but not across four-membered rings, and their means are over the atoms. The mean bond length averages each kind of bond's median. The formation energy is from the elements' crystals and molecules, with no correction. The electrons' responses are plain r²SCAN's. The spectrum is of independent electrons on a finer mesh, with the empty bands raised by HSE06's shift. Tauc's line is fitted where α is 100,000 to 400,000 per cm. The index is at 1550 nm, from that spectrum alone. The index leaves out the defects' absorption, below the Tauc gap or under 0.25 eV in r²SCAN. A nearly gapless cell's index can be a fifth from the others'.", "check_against_measurements": {"summary": "Against measurements on chalcogenide films and glasses, this method's mean error, and its root-mean-square error in a change, were: density 3% low and 4% (32 cases, and 1 with no value); Young's modulus 14% low and 20% (32 cases); index 7% high and 11% (18 cases); dielectric constant κ 4% high and 24% (8 cases, and 2 with no value); Tauc gap 22% low and 29% (27 cases). Over amorphous materials of all sorts, they were 1% high and 2% for 50 bond lengths, and 1% high and 13% for 53 coordination numbers. Between like materials the Tauc gap did no better than predicting no change. There were too few cases to judge dielectric constant κ. No formation energy or thermal conductivity was compared.", "properties": {"density": {"bar": "met", "least_change_taken_as_resolved": "10%"}, "Young's modulus": {"bar": "missed, with an error in a change of 20%, against a bar of 13% and 44% for predicting no change", "least_change_taken_as_resolved": "22%"}, "refractive index": {"bar": "missed, with an error in a change of 11%, against a bar of 3.5% and 22% for predicting no change", "least_change_taken_as_resolved": "13%"}, "mean bond length": {"bar": "missed, with an error in a change of 2.7% among films, against a bar of 2% and 22% for predicting no change", "least_change_taken_as_resolved": "4%"}, "mean coordination number": {"bar": "missed, with an error in a change of 13% (15% among films), against a bar of 10% and 69% for predicting no change", "least_change_taken_as_resolved": "17%"}}, "failed": {"Tauc gap, between like materials": "an error in a change of 29%, against a bar of 9% and 24% for predicting no change"}}, "remarks": ["Tauc's line is fitted to the cells' mean r²SCAN spectrum of independent electrons, raised by that much, where α is 100,000 to 400,000 cm⁻¹."], "density_g_per_cm3": {"mean": 4.48, "standard_error": 0.022, "cells": 6}, "youngs_modulus_gpa": {"mean": 14.106, "standard_error": 0.509, "cells": 6}, "refractive_index": {"mean": 2.703, "standard_error": 0.02, "cells": 4}, "static_dielectric_constant": {"mean": 9.379, "standard_error": 0.188, "cells": 3}, "tauc_gap_ev": {"mean": 1.422, "standard_error": 0.052, "cells": 4}, "mean_coordination": {"mean": 2.277, "standard_error": 0.01, "cells": 6}, "mean_bond_length_angstrom": {"mean": 2.461, "standard_error": 0.002, "cells": 6}, "formation_energy_ev_per_atom": {"mean": -0.053, "standard_error": 0.002, "cells": 6}, "neighbours": {"Se": {"Se": {"number": 1.398, "median_distance_angstrom": 2.356}, "Sn": {"number": 0.609, "median_distance_angstrom": 2.582}}, "Sn": {"Se": {"number": 4.077, "median_distance_angstrom": 2.582}}}, "spectrum": {"note": "Near and below the gap it includes the defect states that so fast a quench leaves.", "photon_energy_ev": [0.4, 0.9, 1.4, 1.9, 2.4, 2.9, 3.4, 3.9, 4.4], "epsilon_2": [0.0, 0.901, 0.241, 1.762, 4.598, 6.851, 7.537, 7.468, 6.842]}, "notes_on_the_results": {"remarks": ["Cell 1 gave no response to a field. Its gap in r²SCAN is under 0.25 eV, which is too narrow for a finite field.", "HSE06's highest filled and lowest empty levels at Γ, which may be a defect's, lie 0.32, 1.78, 1.60, 1.32 eV apart in the cells. It puts the six levels on each side of the gap 0.54 eV further apart, on average, than r²SCAN does.", "The cells' own indices are 2.759, 2.670, 2.693, 2.687, and those cells' mean density is 4.449 g/cm³."]}, "run_times": ["melt and quench on a learned NEP in LAMMPS, and an anneal on PET-MAD-S 1.6, 6 runs (100 atoms): 993 to 1,337 s each on 4 vCPUs (AMD EPYC, Intel Xeon).", "r²SCAN+rVV10 relaxation in VASP, 6 runs (100 atoms): 305 to 1,516 s each on 16 vCPUs (AMD EPYC, Intel Xeon).", "r²SCAN response to a field in VASP, with no result: 118 s on 16 vCPUs (AMD EPYC).", "r²SCAN+rVV10 elastic constants in VASP, 6 runs (100 atoms): 711 to 1,106 s each on 16 vCPUs (AMD EPYC, Intel Xeon).", "HSE06 levels in VASP, 4 runs (100 atoms): 170 to 297 s each on 16 vCPUs (AMD EPYC, Intel Xeon).", "r²SCAN optical spectrum in VASP, 4 runs (100 atoms): 382 to 785 s each on 16 vCPUs (AMD EPYC).", "r²SCAN response to a field in VASP, 3 runs (100 atoms): 1,708 to 2,607 s each on 16 vCPUs (AMD EPYC).", "r²SCAN+rVV10 force constants in VASP, 3 runs (100 atoms): 370 to 647 s each on 16 vCPUs (AMD EPYC)."]}